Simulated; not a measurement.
{"formula": "Pb4Ga4GeS12", "space_group": "P-42_1c", "property": "relaxed structure and ground state", "method": {"name": "PBE", "program": "dft", "in_general": "The crystal is relaxed with density functional theory in a plane-wave PAW code, using PBE, a GGA functional, with spin. DFT starts from a learned potential's guess (PET-MAD or PET-OMat) where that lies near the starting structure, and from the starting structure too where the guess goes far. A few collinear magnetic orders are tried wherever a moment survives, and the relaxation keeps the starting symmetry unless such an order lowers it. All this is at 0 K, for perfectly ordered crystals, without zero-point energy, spin–orbit coupling, a Hubbard U or long-range dispersion forces.", "caveats": ["Spin–orbit coupling, which is left out, may narrow this gap. In our tests on 186 insulators with lead, pooled over methods from PBE and r²SCAN to hybrids and G₀W₀, it took 0.3 eV off the gap in the median, and up to 1.4."]}, "values": {"volume_Å3_per_atom": 25.07, "density_g_per_cm3": 4.94, "formation_energy_eV_per_atom": -0.6, "band_gap_eV": 2.33, "least_direct_gap_eV": 2.46, "magnetic_order": "none"}, "structure": {"cell": {"a": 12.948, "c": 6.281}, "sites": [["Pb", "8e", 0.0061, 0.3175, 0.4013], ["Ga", "8e", 0.1476, 0.7638, 0.9588], ["Ge", "2a", 0, 0, 0], ["S", "8e", 0.0195, 0.6401, 0.9645], ["S", "8e", 0.092, 0.0981, 0.2271], ["S", "8e", 0.1883, 0.7932, 0.3124]], "relaxed_in": "PBE", "starting_structure": "a measured one from the Crystallography Open Database", "before_relaxation": {"space_group": "P-42_1c", "cell": {"a": 12.673, "c": 6.128}, "sites": [["Pb", "8e", 0.0106, 0.3139, 0.4118], ["Ga", "8e", 0.1482, 0.7645, 0.9509], ["Ge", "2a", 0, 0, 0], ["S", "8e", 0.0176, 0.6401, 0.9641], ["S", "8e", 0.0933, 0.0957, 0.2388], ["S", "8e", 0.1912, 0.797, 0.3044]]}}, "measured": ["Measured at an unlisted temperature: a = 12.673 Å and c = 6.128 Å (Chen et al., Inorganic Chemistry, 2013; COD 4335589). The relaxed volume is 7.0% larger. In the measured cell, the relaxed fractional coordinates put every atom within 0.10 Å of its measured place."], "notes_on_the_results": {"notes": ["Relaxed Pb₄Ga₄GeS₁₂: space group P-42_1c, 42 atoms in the primitive cell, 25.07 Å³ per atom, 4.94 g/cm³", "Neighbours: Pb has 5 S at 2.82 to 3.24 Å [2 more S at 3.58 to 3.60 Å]. Ga has 4 S (1 at 2.29 and 3 at 2.31 Å) [GaS₄ tetrahedron, angles 105 to 115°]. Ge has 4 S at 2.25 Å [GeS₄ tetrahedron, angles 101 to 114°]. S1 has 1 Ga at 2.31 Å and 3 Pb (1 at 2.82, 1 at 2.86 and 1 at 3.16 Å). S2 has 1 Ge at 2.25 Å, 1 Ga at 2.29 Å (Ge–S–Ga 105°) and 1 Pb at 3.24 Å. S3 has 2 Ga at 2.31 Å (110° apart) and 1 Pb at 2.95 Å. The shortest Pb–Ga distance is 3.54 Å, Ga–Ge 3.62 Å and Ga–Ga 3.79 Å.", "Formation energy: −0.600 eV per atom, from fcc Pb (space group Fm-3m), α-Ga (space group Cmce), Ge (space group Fd-3m) and orthorhombic S₈ (space group Fddd).", "Magnetism: no moments survive from a start with parallel spins.", "Band gap (PBE): 2.33 eV, indirect, from M to A. The least direct gap is 2.46 eV, at A. Spin–orbit coupling, which is left out, may narrow this gap. In our tests on 186 insulators with lead, pooled over methods from PBE and r²SCAN to hybrids and G₀W₀, it took 0.3 eV off the gap in the median, and up to 1.4."]}, "run_times": {"this_calculation": ["The learned potential PET-MAD, first guess at the structure, which DFT may not use (42 atoms): 26 s on 4 vCPUs (AMD EPYC).", "PBE single point, 2 runs (42 atoms): 35 s (32 k-points) and 60 s (12 k-points, spin-polarised) on 4 vCPUs (AMD EPYC).", "PBE relaxation (42 atoms, 12 k-points, 7 steps): 28 s on 16 vCPUs (AMD EPYC).", "PBE single point with band energies, 2 runs (42 atoms, 8 k-points): 25 s (bands at 25 k-points) and 48 s (bands at 33 k-points) on 16 vCPUs (AMD EPYC).", "Together these used 35 vCPU-minutes."]}}